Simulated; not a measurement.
{"formula": "K3Mn2SnBr9", "space_group": "P-3m1", "property": "band gap", "method": {"name": "HSE06, without phonons or spin–orbit coupling, but for the values that name the coupling", "program": "dft", "known_error": "We have no test on such magnets, and in our tests on 44 magnetic insulators of 3d metals HSE06 missed the measured gap by 0.7 eV on average."}, "notes": ["Excitations within a partly filled d shell can absorb light far below this gap.", "That is with the moments along c, and is only an estimate, since a magnet's band edges may be other states in the two methods.", "The remaining notes are on the crystal's structure and ground state.", "r²SCAN+U+rVV10 can choose the wrong magnetic order, or give one to a crystal that really has none."], "caution": "The crystal's structure or ground state is in some doubt; see the notes after the results.", "values": {"band_gap_eV": 3.02, "gap_type": "indirect", "valence_top_at": "K", "conduction_bottom_at": "A", "least_direct_gap_eV": 3.45, "least_direct_gap_at": "H", "band_gap_with_spin_orbit_eV": 2.95, "sizes_of_the_largest_moments_within_atomic_spheres_μB": {"Mn": 4.5}}, "structure": {"cell": {"a": 7.64, "c": 9.656}, "sites": [["K", "1a", 0, 0, 0], ["K", "2d", "1/3", "2/3", 0.2915], ["Mn", "2d", "1/3", "2/3", 0.841], ["Sn", "1b", 0, 0, 0.5], ["Br", "3e", 0.5, 0, 0], ["Br", "6i", 0.1705, 0.8295, 0.6854]], "relaxed_in": "r²SCAN+U+rVV10 (U = 1.7 eV on Mn)", "starting_structure": "a calculated one from the Alexandria database"}, "ground_state": {"method": "r²SCAN+U+rVV10", "program": "dft", "energy_above_hull_meV_per_atom": 79, "band_gap_eV": 2.61, "band_gap_with_spin_orbit_eV": 2.54, "magnetic_order": "antiferromagnetic"}, "notes_on_the_results": {"notes": ["The gap with spin–orbit coupling is HSE06's, less the 0.07 eV that the coupling takes from the gap in r²SCAN+U+rVV10 on this structure.", "The remaining notes are on the crystal's structure and ground state.", "In rougher runs, whose k-points may differ, another magnetic order lies only 2.3 meV per Mn above the one that is given, and has a gap in r²SCAN+U+rVV10 that is about 0.4 eV narrower."]}, "run_times": {"this_property": ["HSE06 single point with band energies (15 atoms, 18 k-points, bands at 2 k-points, spin-polarised): 53 s on 16 vCPUs (Intel Xeon).", "PBEsol+U single point (15 atoms, 9 k-points, spin-polarised): 11 s on 4 vCPUs (Intel Xeon).", "HSE06 single point (15 atoms, 18 k-points, spin-polarised): 32 s on 16 vCPUs (Intel Xeon).", "Together these used 23 vCPU-minutes."]}}